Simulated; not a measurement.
{"formula": "CrMnAl2", "space_group": "P4mm", "property": "Bader charges", "method": {"name": "r²SCAN, with Bader's analysis of the density", "program": "our DFT code", "known_error": "In our tests on over 100 crystals, our DFT code's and VASP's mean charges of an element differed by 0.01 e in the median, and by about 0.3 e at most, in perchlorates, where our DFT code's match a calculation with all the electrons."}, "notes": ["A Bader charge is not an oxidation state: in a salt it's usually smaller, and in an alloy it also counts how the atoms share the space.", "Our own script averages the atoms' charges, and gives any maximum of the density on a bond between two like atoms of a non-metal or metalloid to those atoms.", "Electrons between the atoms, as in an electride, count as an atom's unless the density has a maximum there.", "The remaining notes are on the crystal's structure and ground state.", "r²SCAN puts the magnetic metals Cr, Fe and Co too low in energy beside many of their compounds, so one that has been made can seem unstable, most of all where that element is among its competing phases.", "r²SCAN can give a metal moments that are too large, or that the real one lacks, and can choose the wrong order."], "structure": {"cell": {"a": 3.072, "c": 5.847}, "sites": [["Cr", "1a", 0, 0, 0], ["Mn", "1b", 0.5, 0.5, 0.2351], ["Al", "1a", 0, 0, 0.4792], ["Al", "1b", 0.5, 0.5, 0.7567]], "relaxed_in": "r²SCAN", "starting_structure": "a calculated one from the Alexandria database"}, "values": {"mean_charges_e": {"Cr": -0.26, "Mn": -0.49, "Al": 0.37}, "mean_basin_volumes_Å3": {"Cr": 14.6, "Mn": 15.1, "Al": 12.8}}, "ground_state": {"method": "r²SCAN", "program": "our DFT code", "energy_above_hull_meV_per_atom": 156, "magnetic_order": "ferrimagnetic"}, "run_times": {"this_property": ["Our DFT code, r²SCAN single point with Bader charges (4 atoms, 3,600 k-points, spin-polarised): 93 s on 4 vCPUs (AMD EPYC)."]}}